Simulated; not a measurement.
{"formula": "La4SnSbN", "space_group": "Cmcm", "property": "Mössbauer parameters", "of": {"nucleus": "119Sn"}, "method": {"name": "r²SCAN+rVV10", "program": "dft", "known_error": "In our tests its isomer shifts missed 27 measured ones by 0.12 mm/s on average, and its splittings were typically a quarter off, and too large for tin(II)."}, "notes": ["The parameters are for atoms at rest. Velocities are for the γ ray of 23.87 keV. The splitting has the sign of eQVzz, for the excited level's tabulated quadrupole moment Q of −132 mb (Stone, IAEA, INDC(NDS)-0833, 2021).", "The hyperfine field rests on the calculated magnetic order, leaves out its orbital and dipolar parts, and isn't given as a value. At Sb in Pd₂MnSb it was 15% too large (Phys. Rev. C 13, OSTI 7362589).", "The isomer shift is against CaSnO₃ or SnO₂, from the density at the nucleus by a straight line that is fitted to the measured shifts of 27 sites. How well it ranks similar crystals hasn't been tested.", "Spin–orbit coupling is left out, which can move the gradients at and beside Sn and Sb. In our tests it moved some heavy elements' by next to nothing, and Bi's in Bi₂Se₃ by over half.", "The gradients are those of the magnetic state, whose order, uneven filling of the orbitals or slight distortion can give a site a gradient or an asymmetry that the structure's symmetry forbids.", "Where the asymmetry is near 1, the signs and Vzz's axis say little.", "The remaining notes are on the crystal's structure and ground state.", "r²SCAN+rVV10 can give a metal moments that are too large, or that the real one lacks, and can choose the wrong order."], "values": {"sites": {"Sn": {"isomer_shift_mm_per_s": 1.84, "quadrupole_splitting_mm_per_s": 0.29, "Vzz_1e21_V_per_m2": -3.04, "asymmetry": 0.94, "Vzz_axis": "along b (towards a neighbouring La)", "contact_hyperfine_field_T": null}}}, "structure": {"cell": {"a": 6.884, "b": 17.501, "c": 6.898}, "sites": [["La", "4c", 0, 0.0758, 0.25], ["La", "4c", 0, 0.4176, 0.25], ["La", "8d", 0.25, 0.25, 0], ["Sn", "4c", 0, 0.6094, 0.25], ["Sb", "4c", 0, 0.8889, 0.25], ["N", "4c", 0, 0.2756, 0.25]], "relaxed_in": "r²SCAN+rVV10", "starting_structure": "a calculated one from the Alexandria database"}, "ground_state": {"method": "r²SCAN+rVV10", "program": "dft", "energy_above_hull_meV_per_atom": 68, "magnetic_order": "ferromagnetic"}, "notes_on_the_results": {"notes": ["At Sn the calculation gives a contact hyperfine field of −4.6 T, counted as positive along the crystal's net spin moment.", "By Löwdin's projections, Sn's valence shell holds 1.40 s and 3.27 p electrons, of which the p orbital along the axis of Vzz holds 1.10 electrons, and the two across it 1.08 each on average. These counts move charge from anions to cations, so they compare only between sites with like neighbours, and to about 0.03 electron. In our tests an imbalance of under 0.2 electron followed the gradient poorly. In a few test crystals an s electron was worth about +3.6 mm/s of shift, and a p electron −0.4."]}, "run_times": {"this_property": ["r²SCAN+rVV10 single point with electric field gradients, 2 runs (14 atoms, spin-polarised): 65 s (200 k-points) and 90 s (480 k-points) on 16 vCPUs (AMD EPYC).", "r²SCAN+rVV10 single point (14 atoms, 216 k-points, spin-polarised): 81 s on 16 vCPUs (AMD EPYC).", "Together these used 63 vCPU-minutes."]}}